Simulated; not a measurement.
{"formula": "C8H16Au2N8Pt", "space_group": "P-1", "property": "effective masses", "method": {"name": "r²SCAN+rVV10 without spin–orbit coupling or phonons, as the bare bands' conductivity masses, averaged over each edge's carriers at 300 K", "program": "The DFT code and BoltzTraP2 26.3.1", "known_error": "We have no test on crystals of molecules, whose masses depend strongly on the functional, and whose real carriers often hop as small polarons."}, "notes": ["A carrier's mass is the harmonic mean over directions.", "The distance to the next band is the least at one k-point, among the states within 0.1 eV of the edge.", "Spin–orbit coupling on its heavy atoms can change the masses markedly.", "Values are capped at 50 mₑ. A heavier mass is only rough, and the interpolation's noise can make it far too light.", "Coordinates of k are in the reciprocal axes of the conventional cell.", "The remaining notes are on the crystal's structure and ground state.", "With spin–orbit coupling a gap in r²SCAN+rVV10 is usually too narrow, so it needn't be nearer the real one than the gap without."], "caution": "The crystal's structure or ground state is in some doubt; see the notes after the results.", "structure": {"cell": {"a": 6.246, "b": 6.871, "c": 8.928, "alpha": 87.69, "beta": 78.49, "gamma": 74.81}, "sites": [["Pt", "1a", 0, 0, 0], ["Au", "1d", 0.5, 0, 0], ["Au", "1h", 0.5, 0.5, 0.5], ["C", "2i", 0.0435, 0.8165, 0.2964], ["C", "2i", 0.1545, 0.9998, 0.6725], ["C", "2i", 0.3367, 0.3523, 0.3975], ["C", "2i", 0.403, 0.2781, 0.9279], ["N", "2i", 0.0674, 0.7497, 0.136], ["N", "2i", 0.1113, 0.8518, 0.7926], ["N", "2i", 0.2384, 0.2688, 0.336], ["N", "2i", 0.3369, 0.4402, 0.8836], ["H", "2i", -0.0136, 0.793, 0.768], ["H", "2i", 0.0208, 0.6956, 0.3756], ["H", "2i", 0.0463, 0.3322, 0.8683], ["H", "2i", 0.1738, 0.936, 0.559], ["H", "2i", 0.1998, 0.8553, 0.3045], ["H", "2i", 0.2238, 0.6558, 0.0983], ["H", "2i", 0.2494, 0.7328, 0.793], ["H", "2i", 0.3122, 0.0364, 0.6797]], "relaxed_in": "r²SCAN+rVV10", "starting_structure": "a measured one from the Crystallography Open Database"}, "values": {"electron_mass_mₑ": 0.54, "electron_masses_by_direction_mₑ": {"at 4° from a": 0.2, "at 4° from the normal to the ac plane": 1.8, "normal to the ab plane": "over 50"}, "electron_density_of_states_mass_mₑ": 1.8, "effective_density_of_conduction_states_at_300_K_per_cm3": 6.1e+19, "conduction_bottom_at": "Γ", "distance_to_the_next_conduction_band_eV": 0.23, "hole_mass_mₑ": 0.44, "hole_masses_by_direction_mₑ": {"along a": 0.15, "at 2° from the normal to the ac plane": 35, "normal to the ab plane": "over 50"}, "hole_density_of_states_mass_mₑ": 3.7, "effective_density_of_valence_states_at_300_K_per_cm3": 1.8e+20, "valence_top_at": "zone-boundary point k = (0, 0.5, −0.5)", "distance_to_the_next_valence_band_eV": 1.8}, "ground_state": {"method": "r²SCAN+rVV10", "program": "dft", "energy_above_hull_meV_per_atom": 173, "magnetic_order": "none"}, "notes_on_the_results": {"notes": ["Electrons, whose edge lies at Γ: 0.20 mₑ at 4° from a, 1.84 at 4° from the normal to the ac plane and 170 normal to the ab plane, with a harmonic mean of 0.54. Their density-of-states mass, with all bands and valleys, is 1.80 mₑ. At the edge's own wavevector, the next band lies 0.31 eV higher. Among the states within 0.1 eV of the edge, that vertical distance falls to about 0.23 eV.", "Holes, whose edge lies at the zone-boundary point k = (0, 0.5, −0.5): 0.15 mₑ along a, 34.7 at 2° from the normal to the ac plane and 760 normal to the ab plane, with a harmonic mean of 0.44. Their density-of-states mass, with all bands and valleys, is 3.69 mₑ. At the edge's own wavevector, the next band lies 1.90 eV lower. Among the states within 0.1 eV of the edge, that vertical distance falls to about 1.80 eV.", "The remaining notes are on the crystal's structure and ground state.", "In our tests on crystals of molecules, so narrow a gap in r²SCAN+rVV10 was typically 25 to 40% narrower than HSE06's."]}, "run_times": {"this_property": ["r²SCAN+rVV10 single point with band energies, 6 runs (35 atoms, 32 k-points): from 9 s (bands at 1 k-point) to 87 s (bands at 262 k-points) on 16 vCPUs (Intel Xeon), summing to 3.5 min.", "BoltzTraP2, band interpolation and Boltzmann transport (35 atoms, 3 bands, 608 irreducible k-points): 6 s on 4 vCPUs (Intel Xeon).", "Together these used 57 vCPU-minutes."]}}